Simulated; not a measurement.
{"formula": "Pb2ZrTiO6", "space_group": "P4mm", "property": "point defect", "of": {"defect": "Sm on Pb's site"}, "method": {"name": "HSE06 supercell at one k-point, with the atoms held where r²SCAN left them after a search in PBEsol, and corrected for its size, with the 4f electrons of Sm held in the core, as many as Sm³⁺ has", "program": "VASP 6.6.1, with our DFT code for the band gap and the permittivities, and pydefect 0.10.1 for the correction", "known_error": "This sort of defect wasn't checked systematically, but donors' levels deeper than 0.1 eV were 0.3 eV from measured ones on average, and anion vacancies' 0.5 eV; any level at which the 4f shell of Sm gains or loses an electron is missing, and so is any charge that needs one."}, "notes": ["Charges from +1 to −1 were calculated, in a supercell of 80 atoms whose images lie 11.3 Å apart. There, at one mean-value k-point, away from Γ, VASP relaxed seven defect structures with PBEsol, and then, with r²SCAN, the best at each charge that the defect held. A relaxation stops, often at its first step in the second functional, once it is predicted to gain under 4 meV more in the first or 8 meV in the second, and that gain is counted. One that runs out of steps may have up to 50 meV left. The size correction (after Kumagai and Oba) uses a static permittivity of 20 to 161 by axis.", "Only the nearest neighbours are listed, so longer bonds may be left out.", "In such a compound of Pb and Ti, HSE06's gap may be too wide as well as too narrow, and the levels' depths err with it.", "The remaining notes are on the crystal's structure and ground state.", "The gap in r²SCAN is typically 20 to 30% too narrow, by our tests.", "With spin–orbit coupling a gap in r²SCAN is usually too narrow, so it needn't be nearer the real one than the gap without."], "caution": "Some of these results are doubtful; see the notes after them.", "values": {"host_band_gap_eV": 3.47, "stable_charges": null, "transition_levels": [{"charges": "+1/0", "above_valence_band_eV": null, "below_conduction_band_eV": null}]}, "structure": {"cell": {"a": 5.646, "c": 4.324}, "sites": [["Pb", "2c", 0.5, 0, 0], ["Zr", "1a", 0, 0, 0.4384], ["Ti", "1b", 0.5, 0.5, 0.4486], ["O", "1a", 0, 0, 0.8948], ["O", "1b", 0.5, 0.5, 0.8516], ["O", "4d", 0.2584, 0.2584, 0.3537]], "relaxed_in": "r²SCAN", "starting_structure": "a calculated one from the Materials Project"}, "ground_state": {"method": "r²SCAN", "program": "our DFT code", "energy_above_hull_meV_per_atom": 21, "magnetic_order": "none"}, "notes_on_the_results": {"notes": ["VASP then ran HSE06 on two of the defect's structures and on the perfect cell, with the atoms held. Those are the states that were stable in r²SCAN or might become so, and the hybrid hasn't tested any other charge. The valence-band top is the perfect cell's highest level, moved by r²SCAN's step from its k-point to the true top, and the gap of 3.5 eV is HSE06's by our DFT code. These values leave out spin–orbit coupling, which narrows the ground state's gap by 0.18 eV.", "The study in r²SCAN has these doubts. An electron traps itself beside it by 0.39 eV, and in the perfect crystal by 0.32 eV, so the defect hardly binds it, and the energy and levels at a charge of 0 aren't counted. The hybrid ran only on its structures, so a level beside a charge of 0 isn't settled here either.", "As the Fermi level rises through the gap, the defect's charge seems to go from +1 to 0. (+1/0) isn't settled: at a charge of 0, the study in r²SCAN, with self-interaction taken out, traps its electron, and the hybrid binds it less than that study does, and by under 0.6 eV if at all, on a structure from that study. It isn't known whether the defect can turn negative.", "Counting from the valence-band top, the study from r²SCAN's energies, in the same gap, has (+1/0) at 3.08 eV. That study's energy at a charge of 0 isn't plain r²SCAN's, whose self-interaction tends to spread a carrier. The trapped electron's energy is taken from its orbital, as calculated in the same structure without that carrier. Not all of that study's levels are settled.", "At a charge of +1, it has 8 O at 2.46 to 2.55 Å, where Pb had 8 O at 2.52 to 2.90 Å.", "With self-interaction taken out, the study in r²SCAN traps an electron 0.39 eV from the conduction-band bottom, at a charge of 0. Methods can differ by half an eV or more on such a carrier, even on one structure.", "The 4f electrons of Sm are held in the core, so any band edge, level or trapping that they would bring is left out. At a charge of −1 the extra electrons spread widely from each of the search's usual starting structures that settled in PBEsol, whose conduction band lies too low. So three distorted starting structures were relaxed again at a k-point where that band lies 0.41 eV higher. None gave a settled structure with those electrons localised in the gap. A DX centre isn't ruled out.", "These further numbers aren't settled. A state at a charge of 0 isn't counted, since a carrier is bound less than in r²SCAN with its self-interaction taken out. If it is counted, then by HSE06's own states, at +1 and 0, (+1/0) lies 0.18 eV below the conduction-band bottom.", "No starting structure put a second electron into the first one's distortion, so a state with two may lie lower than any here, which would deepen its level or add one."]}, "run_times": {"this_property": ["Our DFT code, r²SCAN single point (10 atoms, 72 k-points): 4 s on 4 vCPUs (AMD EPYC 9R45).", "Our DFT code, HSE06 single point with band energies (10 atoms, 64 k-points, bands at 2 k-points): 24 s on 16 vCPUs (Intel Xeon 6975P-C).", "Our DFT code, r²SCAN single point with band energies (10 atoms, 175 k-points, bands at 4 k-points): 6 s on 4 vCPUs (AMD EPYC).", "Our DFT code, r²SCAN DFPT Γ-point phonons, permittivity and Born charges with their ground state (10 atoms, 72 k-points, further k-points of its own for the field's response): 61 s on 4 vCPUs (Intel Xeon 6975P-C).", "Our DFT code, r²SCAN DFPT Γ-point phonons with their ground state (10 atoms, 250 k-points): 62 s on 4 vCPUs (Intel Xeon 6975P-C).", "pydefect, finite-size charge corrections, 15 runs: 2 to 5 s each on 4 vCPUs, summing to 43 s.", "Its runs, timed or not, include those on the perfect crystal, and the semilocal search for the defect's structures."]}}